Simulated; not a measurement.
{"step": "Rh(CH2CHCH2)3* → Rh(CH2CHCH2)2* + CH2CHCH2*", "covered_by": "O*, 16 in the cell, or 10.2 a nm²", "face": "Rh(111)", "about": "Part of a network of reactions for the thermal atomic layer deposition of Rh on itself. The slab was cut from the crystal at rev-vdW-DF2's lattice (a = 3.811 Å), and is 6.6 Å thick, with its lowest 50% of atoms held. In rev-vdW-DF2's tests of this slab with Cl, CO and an adatom, a finer k-mesh than the energies' moved an energy of adsorption by up to 0.01 eV (0.6%), a wider cell (where the site was the same) by 0.04 eV (2.1%), and more held layers by 0.06 eV (3.0%), where the percentages are of those energies' mean size. The clean slab has no moment in rev-vdW-DF2, but r²SCAN+rVV10 has a magnetic state that is 3 meV an atom lower, which isn't used.", "method": "Plane-wave PAW DFT in our DFT code. rev-vdW-DF2 made the structures and vibrations, from starts that learned potentials proposed, and r²SCAN+rVV10, optB88-vdW and RPBE are single points on those structures. optB88-vdW is close kin to rev-vdW-DF2, so their agreement shows little. RPBE has no dispersion, so it binds large fragments too weakly, to the slab and to each other. A star marks what is adsorbed. Energies are electronic, with no zero-point energy unless they say so. PET-MAD ran with D3 dispersion. The slab is Rh100, with its lowest 50 atoms held, in a cell of 1.57 nm² by 27.5 Å, with a dipole correction. Its k-mesh is 2×2 shifted for structures and 3×3 for energies, which are extrapolated from a Gaussian smearing of 0.2 eV. Each energy had a search for lower electronic states. rev-vdW-DF2's also tested for a magnet, and the other methods have spin only where it found one. In a bond or a structure the slab's atoms are marked (s) and the layer's (l), and z is from the slab's highest atom under the layer alone. Atoms count as bonded within 1.22 times the sum of their covalent radii plus 0.1 Å, and hollows of different stacking aren't told apart. Wavenumbers are with the slab held still, so by the reduced mass the stretch of a bond to one of its atoms is too low, by up to about half where that atom is much the lighter. The layer is held still too, so the stretch of a heavy atom's bond to one of its light atoms can be several times too low. The layer's copies are spectators, and whatever the equation names is added to them. Every structure has that same count, which stay whole on the slab but are arranged anew, and its energy is taken against the layer alone, as its own search arranged it, which needn't be the lowest way. What is added can squeeze the spectators into the rest of a small cell, which can cost more than on a wide face at this coverage. Only a metal atom that is added, bare or in a complex, may bond to spectators, and not if one of its ligands is their like. Any other bond to one counts as another species, and so as another step. Whether such a layer would form, or last at a process's temperature, isn't tested here. Each reactant and product is at its lowest found, in a cell of its own with the whole layer. But Rh(CH2CHCH2)3* was sought by landing the free molecule, so a lower form may lie behind a barrier. A path may pass through such a form, and the values still count from the given one.", "the_layer_alone_in_rev-vdW-DF2": {"copies_by_their_bonds": {"O to 3 Rh": 16}}, "search": "The learned potential PET-MAD began 32 scans, tried tops in 32 further arrangements of the spectators, and refined the lowest. A further search put DFT's top on the clean face among the spectators. DFT tried only the lowest few paths, and a lower one may exist. Moves between sites, of the spectators too, are taken to be faster than the step.", "known_errors": ["Against 15 barriers of small molecules on Ru, Rh, Ir and NiAl, derived from measurements (three are those of functionals that match molecular beams, one of them RPBE), the mean absolute error was 0.41 eV (46% of the mean size) in rev-vdW-DF2, 0.50 (55%) in r²SCAN+rVV10, 0.35 (39%) in optB88-vdW and 0.16 (18%) in RPBE. On average rev-vdW-DF2 put the 7 from the gas 0.56 eV (77%) too low, the 5 splittings on the surface 0.29 eV (31%) too low and the 3 recombinations 0.28 eV (22%) too high. In rev-vdW-DF2, 29 differences between them of over 0.2 eV (0.87 on average) were 58% off, and 86% had the right sign. So rev-vdW-DF2 missed our pass mark (0.2 eV and 25%, with differences under 50% off and 85% right in sign). RPBE met it. Trends between faces are barely tested. No measured case had a halogen, a precursor or a large ligand, or was on Mo or a silicide.", "In all 26 whole reactions that were checked against tabulated enthalpies (of metal halides, carbonyls and RuO₄), all four methods put the way from the gaseous precursor to the film too far uphill, by a mean 1.6 to 1.9 eV a molecule (47% to 57% of the mean size). Their spread doesn't show this error, and how it's shared among the steps is unknown.", "That check is of clean faces. Among spectators only two values were checked, water's binding among O on Ru and CO's barrier to burning among O on Rh (with 0.44 of a layer, against the measured 0.5), and the mean absolute error was 0.18 eV (20% of the mean size) in rev-vdW-DF2, 0.33 (37%) in r²SCAN+rVV10, 0.18 (21%) in optB88-vdW and 0.27 (30%) in RPBE. These are too few for a pass.", "A lower arrangement may exist. A fragment that is no step's reactant has seldom had such a start.", "Of 161 random states and tops on covered faces, a search twice as long from another seed found one lower by over 0.1 eV for 29 (18%), by 1.12 eV at most, and only a higher one for 25. It found one for 1 of the 2 that had none.", "In 14 random cases with no spin in the narrower cells, VASP's r²SCAN+rVV10 gave the saddles' heights over their two ends within 0.008 eV of this program's on average (1.0% of their mean size), and 0.04 eV at worst."], "outcome": "On the lowest proposed path DFT couldn't converge this step's saddle, so the barrier is only an estimate, which may be too high or too low. The top is no stationary point: DFT relaxed it with its reacting coordinates held where PET-MAD's path was highest, and with springs on any other bond within the adsorbate that was about to part. ", "top_above_the_reactants_eV": {"clean": {"rev-vdW-DF2": 0.0, "r²SCAN+rVV10": -0.05, "optB88-vdW": 0.02, "RPBE": -0.05}}, "top_above_the_free_molecule_eV": {"clean": {"rev-vdW-DF2": -2.86, "r²SCAN+rVV10": -3.44, "optB88-vdW": -2.82, "RPBE": -0.27}}, "in_rev-vdW-DF2": {"apart": {"Rh(CH2CHCH2)3*": "C to 1 Rh"}, "at_the_top": {"bonds_to_the_slab_Å": {"C2–Rh(s)": [2.22], "C7–Rh(s)": [2.17]}, "own_bonds_Å": {"Rh1–C2": 2.32, "C2–C5": 1.43, "C5–C7": 1.42, "Rh1–C10": 2.1, "Rh1–C13": 2.15, "C10–C13": 1.43, "Rh1–C15": 2.24, "C13–C15": 1.4, "Rh1–C18": 2.18, "Rh1–C21": 2.14, "C18–C21": 1.41, "Rh1–C23": 2.13, "C21–C23": 1.42}, "bader_charge_e": 0.71, "bader_charges_e": {"Rh1": 0.53, "C2": -0.23, "C5": -0.07, "C7": -0.11, "C10": -0.06, "C13": -0.06, "C15": -0.08, "C18": -0.13, "C21": -0.04, "C23": -0.09}, "work_function_eV": {"the_layer_alone": 6.56, "with_it": 4.19}, "wavenumbers_cm-1": "18i 32 41 64 72 89 110 113 143 180 194 206 277 315 336 356 373 378 404 416 429 455 516 551 733 743 751 758 774 785 876 901 908 910 934 937 943 950 954 979 994 1001 1009 1014 1020 1171 1183 1186 1203 1216 1226 1328 1378 1381 1405 1446 1452 1458 1482 1492 2861 2994 3007 3010 3010 3040 3063 3071 3081 3092 3098 3101 3101 3105 3128", "to_the_nearest_spectators_Å": ["H8–O(l) 2.16", "H14–O(l) 2.20", "H6–O(l) 2.39"], "structure_Å": "Rh1 0.00 0.00 4.22; C2 0.51 0.33 1.98; H3 0.60 1.42 2.01; H4 -0.51 -0.10 2.10; C5 1.68 -0.48 2.04; H6 1.54 -1.55 2.18; C7 3.02 0.00 2.00; H8 3.20 1.06 2.25; H9 3.80 -0.69 2.34; C10 -1.71 -1.20 4.45; H11 -2.51 -0.93 3.75; H12 -1.98 -1.22 5.51; C13 -0.64 -2.03 3.97; H14 -0.62 -2.39 2.94; C15 0.50 -2.11 4.78; H16 0.42 -2.08 5.87; H17 1.42 -2.52 4.38; C18 0.16 2.17 4.42; H19 -0.31 2.80 3.67; H20 1.25 2.26 4.51; C21 -0.58 1.62 5.48; H22 -1.66 1.80 5.54; C23 0.03 0.60 6.26; H24 1.10 0.66 6.49; H25 -0.57 0.06 6.99; Rh(s) 0.38 0.01 -0.21; Rh(s) 3.01 -0.06 -0.17; O(l) 2.92 2.88 1.12; O(l) 0.27 -3.15 1.07; O(l) 2.98 -3.08 1.04"}}, "notes": ["Rh(CH2CHCH2)3* is bound differently on the clean face (Rh to 3 Rh; C to 1 Rh (×3); C to 2 Rh; H to 1 Rh), so the two faces' values are of unlike states.", "The two faces' tops are bound in unlike ways, so their difference includes a change of path.", "Where a top lies below the reactants or the products, the barrier is only the rise to the higher of those.", "In RPBE the reactant lies above the free molecule at this structure, so barriers and rates from that state mean little there."], "doubts": ["The barrier to getting through the layer from the gas has no estimate here, and may be what limits this step.", "Some of these results are doubtful; see the notes after them."], "notes_on_the_results": {"doubts": ["On PET-MAD 8 of 64 starts of Rh(CH2CHCH2)3* on the clean face broke up, so it may split as it lands. Its state is only the lowest that stayed whole."]}, "run_times": ["a search for a fragment's layers with the learned potential PET-MAD (133 atoms): 1,316 s on 16 vCPUs (AMD EPYC).", "anneals by molecular dynamics, and relaxations with a learned potential, and not DFT (116 atoms): 147 s on one shared H100.", "relaxations with a learned potential, and not DFT (116 atoms): 1 s on one shared H100.", "rev-vdW-DF2 relaxation of a slab in our DFT code, 4 runs (116 atoms): 80 to 96 s each on 16 vCPUs (AMD EPYC).", "rev-vdW-DF2 single point on a slab in our DFT code, with a search for lower electronic states, 4 runs (116 to 141 atoms): 58 to 1,937 s each on 16 vCPUs (AMD EPYC, Intel Xeon).", "a search for a fragment's poses with the learned potential PET-MAD (125 atoms): 641 s on 16 vCPUs (AMD EPYC).", "a search for a step's saddles with the learned potential PET-MAD, 3 runs (125 to 141 atoms): 2,660 to 3,179 s each on 16 vCPUs (AMD EPYC).", "a search for a fragment's poses among spectators with the learned potential PET-MAD (141 atoms): 646 s on 16 vCPUs (Intel Xeon).", "rev-vdW-DF2 search for a saddle and its ends in our DFT code, with the learned potential PET-MAD choosing the steps, 3 runs (141 atoms): 1,547 to 9,619 s each on 16 vCPUs (AMD EPYC, Intel Xeon).", "r²SCAN+rVV10 single point on a slab in our DFT code, with a search for lower electronic states, 2 runs (116 to 141 atoms): 481 to 560 s each on 16 vCPUs (AMD EPYC).", "optB88-vdW single point on a slab in our DFT code, with a search for lower electronic states, 2 runs (116 to 141 atoms): 154 to 738 s each on 16 vCPUs (AMD EPYC, Intel Xeon).", "RPBE single point on a slab in our DFT code, with a search for lower electronic states, 2 runs (116 to 141 atoms): 105 to 140 s each on 16 vCPUs (AMD EPYC, Intel Xeon).", "rev-vdW-DF2 force constants of an adsorbate by finite differences in our DFT code, 5 runs (141 atoms): 1,369 to 3,837 s each on 16 vCPUs (AMD EPYC, Intel Xeon)."]}